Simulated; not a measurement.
{"material": "amorphous Ge₃₁Sb₃₀Se₃₄S₅", "nominal_atomic_percent": {"Ge": 31.0, "S": 5.0, "Sb": 30.0, "Se": 34.0}, "how_its_cells_were_made": "A learned potential (a NEP) cooled 6 melts of about 100 atoms (starting temperature 1200 K) at 0.7 K/ps, under 0.3 GPa, and another, PET-MAD, annealed them. VASP, in r²SCAN+rVV10 without spin, then relaxed each glass's atoms and volume at 0 K. The melts were cooled under a load, which was chosen to bring six trial glasses near their measured densities. So fast a quench leaves more disorder than a real glass has, and the composition may really crystallise or unmix.", "cell": "Number 6 of 6. One cell's values scatter about the glass's.", "atoms_in_the_cell": {"Ge": 31, "S": 5, "Sb": 30, "Se": 34}, "structure": {"method": "A learned potential's quench, last relaxed in r²SCAN+rVV10 by our DFT code.", "cubic_cell_side_angstrom": 14.09, "positions_angstrom": {"Ge": [[12.94, 2.64, 1.0], [3.89, 5.49, 8.98], [9.34, 1.72, 8.62], [0.24, 11.42, 8.4], [12.86, 7.93, 13.06], [12.2, 3.83, 7.62], [9.0, 13.43, 9.58], [6.62, 0.23, 9.71], [8.94, 12.4, 1.58], [8.01, 9.6, 8.32], [1.06, 5.38, 11.31], [12.21, 3.54, 3.23], [6.12, 7.12, 12.97], [7.76, 3.4, 11.42], [6.22, 6.45, 8.94], [5.46, 9.16, 11.55], [2.9, 13.45, 9.38], [5.29, 0.92, 11.72], [10.33, 4.88, 4.78], [6.85, 5.55, 5.19], [1.73, 4.01, 3.1], [8.26, 1.36, 14.02], [4.28, 5.47, 13.72], [5.43, 4.57, 1.81], [0.91, 8.24, 9.45], [8.43, 8.86, 4.61], [4.02, 3.0, 8.77], [12.83, 0.21, 7.9], [1.45, 2.46, 5.0], [2.26, 9.29, 4.7], [0.39, 9.39, 1.76]], "S": [[11.92, 5.63, 6.24], [8.27, 3.56, 13.7], [10.89, 7.09, 12.55], [0.83, 11.37, 0.7], [2.19, 11.11, 9.54]], "Sb": [[8.82, 9.96, 12.67], [9.94, 10.2, 10.03], [2.55, 7.71, 1.27], [6.54, 11.54, 12.03], [5.5, 9.01, 8.88], [6.69, 10.97, 2.29], [10.62, 11.95, 13.61], [8.24, 5.45, 7.44], [0.04, 13.33, 2.21], [9.57, 7.91, 6.98], [1.19, 11.4, 12.09], [4.78, 11.71, 0.19], [1.59, 2.75, 11.54], [3.48, 5.92, 3.5], [11.93, 1.85, 11.52], [9.02, 6.2, 1.41], [3.25, 9.58, 12.98], [3.32, 0.75, 6.04], [10.69, 13.72, 4.48], [1.55, 6.81, 5.53], [9.68, 0.12, 12.14], [7.76, 4.18, 3.04], [3.27, 12.64, 4.12], [4.5, 3.45, 11.58], [7.79, 6.14, 11.11], [1.44, 1.97, 8.68], [1.52, 2.86, 0.72], [8.65, 13.24, 6.59], [10.38, 7.24, 10.06], [5.61, 2.07, 4.79]], "Se": [[3.14, 6.58, 11.07], [8.77, 0.68, 2.17], [6.18, 7.77, 4.81], [4.53, 2.45, 2.46], [0.41, 6.22, 13.49], [13.3, 9.67, 11.5], [3.73, 9.5, 2.8], [5.8, 13.02, 3.73], [10.46, 11.48, 3.24], [2.14, 0.41, 1.24], [0.46, 12.97, 6.64], [10.19, 3.41, 10.21], [11.17, 12.45, 6.71], [10.35, 2.29, 6.51], [12.45, 0.33, 0.54], [13.02, 12.77, 9.88], [6.04, 0.53, 13.96], [4.75, 4.36, 5.8], [13.81, 5.34, 3.07], [2.86, 7.35, 7.7], [0.06, 10.06, 3.99], [12.29, 8.73, 1.11], [3.34, 10.89, 6.08], [7.42, 11.02, 6.39], [6.97, 2.23, 8.32], [0.78, 3.88, 6.88], [13.55, 9.32, 7.7], [7.0, 7.89, 1.01], [11.91, 3.75, 13.22], [3.26, 13.73, 11.83], [13.64, 6.11, 9.64], [13.38, 1.57, 4.32], [10.24, 7.14, 3.51], [5.15, 12.88, 8.52]]}}, "density": {"method": "The volume that VASP's r²SCAN+rVV10 gave after the learned potential's quench.", "known_error": "It was about 4% under the measured density in 32 chalcogenide glasses and films.", "g_per_cm3": 5.19}, "thermal_conductivity": {"method": "Calculated by the harmonic theory of Allen and Feldman, in r²SCAN+rVV10 without spin, by our plane-wave PAW DFT code. That relaxed the cell's atoms again at its volume, to 0.003 eV/Å, and found its force constants by perturbation theory, at 300 eV and Γ. They were interpolated to 4×4×4 wavevectors. The long-ranged forces of the Born charges are left out in this cell, and the levels there are smeared by 0.05 eV. A mode's diffusivity sums its couplings to the others by the heat flux, and we gave that sum's delta function a Gaussian's standard deviation of 0.39 meV, which is four spacings of the lower half of the modes. The modes have Bose–Einstein statistics, and the structure is frozen at every temperature. Anharmonicity, the long free paths of sound waves, any electrons' heat and a film's interfaces are left out.", "known_error": "It usually reads low, and it failed its check on changes. For about 35 chalcogenide glasses and films at room temperature, it gave a median of about 0.75 of the measured value, and 0.6 to 1.15 for eight in ten. Most bulk selenides read about 0.7, as did Ge₂Sb₂Te₅, the best-measured film, while one laboratory's films and two Te-rich glasses mostly read high. It followed the changes among bulk Ge–Ga–Se glasses, but among like tellurides it did worse than assuming none. Other temperatures are unchecked, and many such glasses soften or crystallise below 600 K.", "at_300_k_w_per_m_k": 0.163, "along_x_y_and_z_at_300_k_w_per_m_k": [0.15, 0.165, 0.175], "by_temperature_w_per_m_k": {"100 K": 0.15, "150 K": 0.158, "200 K": 0.161, "250 K": 0.163, "300 K": 0.163, "400 K": 0.164, "500 K": 0.165, "600 K": 0.165}, "notes_on_the_results": {"cautions": ["Its response to a field was very uneven, or off by over 10% by the program's estimate, so it was run again without the field."]}}, "run_times": ["r²SCAN+rVV10 relaxation, perturbation theory with a field and Allen–Feldman sums in our DFT code (100 atoms): 903 s on 16 vCPUs (AMD EPYC).", "r²SCAN+rVV10 relaxation, perturbation theory and Allen–Feldman sums in our DFT code (100 atoms): 804 s on 16 vCPUs (AMD EPYC)."]}